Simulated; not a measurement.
{"formula": "LiTlMnCl4", "space_group": "P2_1/m", "property": "band gap", "method": {"name": "HSE06, without phonons or spin–orbit coupling, but for the values that name the coupling", "program": "dft", "known_error": "In our tests on 44 magnetic insulators of 3d metals, HSE06 missed the measured gap, mostly an edge of absorption, by 0.7 eV on average, and was usually too wide."}, "notes": ["HSE06's band edges were sought on its k-mesh, at points where the ground state's bands lie at or near their edges, and where its own levels pointed to a narrower gap. So a place that symmetry doesn't fix is usually taken from those bands, and is only rough.", "Excitations within a partly filled d shell can absorb light far below this gap.", "That is with the moments along c, and is only an estimate, since a magnet's band edges may be other states in the two methods.", "Coordinates of k are in the reciprocal axes of the conventional cell.", "The remaining notes are on the crystal's structure and ground state.", "r²SCAN+U+rVV10 can choose the wrong magnetic order, or give one to a crystal that really has none."], "caution": "The crystal's structure or ground state is in some doubt; see the notes after the results.", "values": {"band_gap_eV": 5.0, "gap_type": "indirect", "valence_top_at": "zone-boundary point k = (0.5, 0.5, −0.5)", "conduction_bottom_at": "near k = (0.5, 0.37, 0)", "least_direct_gap_eV": 5.09, "least_direct_gap_at": "near k = (0.5, 0.42, −0.5)", "band_gap_with_spin_orbit_eV": 4.71, "sizes_of_the_largest_moments_within_atomic_spheres_μB": {"Mn": 4.45}}, "structure": {"cell": {"a": 6.271, "b": 6.698, "c": 7.983, "beta": 98.38}, "sites": [["Li", "2e", 0.1422, 0.25, 0.317], ["Tl", "2e", 0.3046, 0.25, 0.9257], ["Mn", "2e", 0.6691, 0.25, 0.4428], ["Cl", "2e", 0.0434, 0.25, 0.5795], ["Cl", "2e", 0.8155, 0.25, 0.1495], ["Cl", "4f", 0.4001, -0.0032, 0.3014]], "relaxed_in": "r²SCAN+U+rVV10 (U = 1.7 eV on Mn)", "starting_structure": "a calculated one from the Alexandria database"}, "ground_state": {"method": "r²SCAN+U+rVV10", "program": "dft", "energy_above_hull_meV_per_atom": 84, "band_gap_eV": 4.3, "band_gap_with_spin_orbit_eV": 4.01, "magnetic_order": "antiferromagnetic"}, "notes_on_the_results": {"notes": ["The gap with spin–orbit coupling is HSE06's, less the 0.29 eV that the coupling takes from the gap in r²SCAN+U+rVV10 on this structure.", "The remaining notes are on the crystal's structure and ground state.", "The crystal's relaxation moved far from the starting structure."]}, "run_times": {"this_property": ["HSE06 single point with band energies (14 atoms, 3×3×3 k-mesh, bands at 9 k-points, spin-polarised): 44 s on 16 vCPUs (Intel Xeon)."]}}